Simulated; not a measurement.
{"formula": "ScPtSb", "space_group": "F-43m", "property": "vacancy", "of": {"defect": "Sc vacancy", "charge": 0}, "method": {"name": "r²SCAN supercell, relaxed in a fixed cell", "program": "dft", "known_error": "In 25 pure metals the vacancy's energy was 0.3 eV from the measured one on average and up to 1.1 eV off, and five vacancies other than O's in compounds with a gap were 0.2 to 1.1 eV too low; no alloy or metallic compound was checked, and of magnetic compounds only two oxides, whose O vacancies were 0.3 and 0.9 eV too high."}, "notes": ["It is in a supercell of 60 atoms that repeats every 11.9 Å.", "In the compound the chemical potential of Sc is at most its element's, and wherever it is lower, the vacancy costs less by as much.", "This functional tends to spread holes that may really be localised, with a distortion and a deep level, and no starting structure was made to localise a single one.", "Only the neutral defect was calculated, though in a crystal with a gap a charged one may cost less.", "The values leave out spin–orbit coupling.", "The remaining notes are on the crystal's structure and ground state.", "With spin–orbit coupling a gap in r²SCAN is usually too narrow, so it needn't be nearer the real one than the gap without."], "caution": "Some of these results are doubtful; see the notes after them.", "values": {"formation_energy_with_its_atom_put_in_its_element_eV": 3.58, "the_same_with_no_atom_moved_eV": 4.17, "element_as": "hcp Sc (space group P6_3/mmc, ferromagnetic in r²SCAN, unlike the real metal; the moments lower that metal by about 40 meV per Sc atom)", "change_of_net_moment_muB": null}, "structure": {"cell": {"a": 6.352}, "sites": [["Sc", "4a", 0, 0, 0], ["Pt", "4c", 0.25, 0.25, 0.25], ["Sb", "4b", 0.5, 0.5, 0.5]], "relaxed_in": "r²SCAN", "starting_structure": "a calculated one from the Materials Project"}, "ground_state": {"method": "r²SCAN", "program": "dft", "energy_above_hull_meV_per_atom": 0, "magnetic_order": "none"}, "notes_on_the_results": {"notes": ["Relaxing moves the nearest atoms: 4 Pt by 0.11 Å outwards; 6 Sb by 0.10 Å inwards.", "It has no moment in this cell, where both spins share an odd number of electrons equally, though a lone vacancy would have at least one unpaired. The crystal's gap in r²SCAN is 0.75 eV, and the vacancy leaves 3.0 holes in the valence band or near it. Electrons or holes crowd the band of so small a cell, and an estimate of that, 0.52 eV, has been taken off the energy. Even so, the vacancy's energy can lie 0.5 eV from a lone one's.", "A learned potential (PET-OMat) gave DFT its first guess, and found no other low minimum by pushing the atoms around this vacancy. Two further starting structures for DFT had a new bond between two of the vacancy's anions, or one anion moved into the empty site. Those gave no clearly lower form. Also relaxed: the same site from a starting structure with an anion in the empty site, 3.94 eV higher (its largest move is Sb's 2.93 Å and its shortest new contact is Pt–Sb at 2.83 Å).", "The remaining notes are on the crystal's structure and ground state.", "Without spin–orbit coupling, a narrow gap in r²SCAN of a compound of Sb, Te, Hg or Tl can be too wide as well as too narrow."]}, "run_times": {"this_property": ["The learned potential PET-OMat, relaxations of a supercell with a vacancy (59 atoms, 1 defect position): 24 s on 16 vCPUs (Intel Xeon).", "r²SCAN relaxation in a fixed cell, 5 runs (2×2×2 k-mesh): from 24 s (59 atoms, 5 steps) to 1.8 min (59 atoms, spin-polarised, 4 steps) on 16 vCPUs (AMD EPYC), summing to 4.4 min.", "r²SCAN single point, 7 runs (59 atoms): from 26 s to 77 s (both of those: 2×2×2 k-mesh, spin-polarised) on 16 vCPUs (AMD EPYC), summing to 6.0 min.", "r²SCAN single point, 3 runs: from 5 s (3 atoms, 160 k-points) to 33 s (59 atoms, 2×2×2 k-mesh) on 4 vCPUs (AMD EPYC), summing to 45 s.", "Together these used 2.9 vCPU-hours.", "Its runs, timed or not, include those on the perfect crystal, but not any shared ones behind its element's energy."]}}